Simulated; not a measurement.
{"formula": "Np2O2S", "space_group": "P-3m1", "property": "Mössbauer parameters", "of": {"nucleus": "237Np"}, "method": {"name": "r²SCAN", "program": "dft", "known_error": "In our tests its isomer shifts missed 6 measured ones by 6 mm/s on average, of a range of 92."}, "notes": ["The parameters are for atoms at rest. They are calculated with harder PAW data than usual. Velocities are for the γ ray of 59.54 keV. The coupling is eQVzz, for the ground level's tabulated quadrupole moment Q of +3886 mb (Stone, IAEA, INDC(NDS)-0833, 2021).", "The isomer shift is against NpAl₂, from the density at the nucleus by a straight line that is fitted to the measured shifts of 6 sites. So few sites, of which only one is in a metal, make the known error itself unsure. The one of Np(VI) was missed by 16 mm/s when it was left out of the fit. We haven't compared this nucleus's calculated couplings with measured ones.", "Spin–orbit coupling is left out, which can move the gradients at and beside Np. In our tests it moved some heavy elements' by next to nothing, and Bi's in Bi₂Se₃ by over half.", "The gradients are those of the magnetic state, whose order, uneven filling of the orbitals or slight distortion can give a site a gradient or an asymmetry that the structure's symmetry forbids.", "The remaining notes are on the crystal's structure and ground state.", "A partly filled 5f shell has several states in r²SCAN, and a calculation can end in one that is up to 0.1 eV per atom above the lowest, with another gap and another ranking of the magnetic orders.", "The ground state's moments on neptunium are the spins alone, without the orbital moments that spin–orbit coupling brings. The real moments on neptunium, and their order, may be quite different, or they may vanish.", "r²SCAN puts the filled 5f levels of neptunium too high and the empty ones too low, so the real gap may be much wider than r²SCAN's, as it was by 1.5 to 2 eV in our tests of three dioxides.", "With spin–orbit coupling a gap in r²SCAN is usually too narrow, so it needn't be nearer the real one than the gap without.", "r²SCAN can choose the wrong magnetic order, or give one to a crystal that really has none."], "caution": "The crystal's structure or ground state is in some doubt; see the notes after the results.", "structure": {"cell": {"a": 3.927, "c": 6.839}, "sites": [["Np", "2d", "1/3", "2/3", 0.2783], ["O", "2d", "1/3", "2/3", 0.6272], ["S", "1a", 0, 0, 0]], "relaxed_in": "r²SCAN", "starting_structure": "a calculated one from the Materials Project"}, "values": {"sites": {"Np": {"isomer_shift_mm_per_s": 22, "quadrupole_coupling_mm_per_s": null}}}, "ground_state": {"method": "r²SCAN", "program": "dft", "energy_above_hull_meV_per_atom": 0, "magnetic_order": "antiferromagnetic"}, "notes_on_the_results": {"notes": ["At Np the calculation gives a quadrupole coupling eQVzz of −9.51 mm/s, from Vzz = −4.86 at right angles to c and η = 0.49, with Vzz in 10²¹ V/m².", "No quadrupole coupling is given as a value, since the f shell may be partly filled, and this calculation can't be relied on for which of its orbitals are filled.", "No hyperfine field is given, since at Np it usually comes mostly from the 5f electrons' orbital moment, which needs spin–orbit coupling.", "The remaining notes are on the crystal's structure and ground state.", "In its magnetic order, a distortion strains the crystal by up to 0.5% and shifts atoms by up to 0.03 Å, which is averaged out in the structure that is given."]}, "run_times": {"this_property": ["r²SCAN single point with electric field gradients (10 atoms, 216 k-points, spin-polarised, 800 eV cutoff): 6.2 min on 16 vCPUs (Intel Xeon)."]}}